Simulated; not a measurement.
{"material": "amorphous ZrO₂ on Si₃Ge", "family": "amorphous insulators on silicon, germanium and other cubic channels", "design": {"channel": "Si3Ge", "host": "Zr", "guest": null, "share": 0.2, "nitrogen": 0}, "what": "one periodic stack of amorphous ZrO₂ and Si₃Ge(001), with two interfaces", "formula": "Zr38Ge24O92Si64", "method": "A stack is periodic, with two abrupt interfaces on Si₃Ge(001), and has no native oxide, interlayer, hydrogen or fixed charge. The insulator has just enough extra anions to take the electrons of the faces' cut bonds. The channel is an unstrained, ordered cell of eight atoms, and not a random alloy. The insulator was melted and quenched between the faces by the learned potential PET-MAD, with every mass set to 25 u, under restraints that keep the channel whole, its back bonds free of anions, the anions apart and the film unpolarised. Then r²SCAN relaxed it for up to about eight steps at one k-point, with the channel's inner planes held, and lined up the two sides by the potentials at their atoms. The insulator's edges are medians over 6 cells of the glass alone, which PET-MAD quenched and r²SCAN relaxed. They are from PBE0 with 1/ε∞ of exact exchange, in one snapshot of PET-MAD's zero-point and 300 K vibrations. The channel's edges are HSE06's at r²SCAN's lattice, with the valence edge raised as spin–orbit coupling raises r²SCAN's. The code is our DFT code, but for the channel's lattice and spin–orbit shift and the glass's ε∞, which are VASP's.", "check_against_measurements": {"summary": "This method failed its check, against internal photoemission from one group on 12 channels and photoemission from seven groups on silicon. Between channels, a change in the insulator's conduction edge over the channel's valence edge was 0.68 eV off (root mean square), where 0.5 was allowed and predicting no change gives 0.70. A change of insulator was 0.69 eV off for electrons, against 0.64, and 0.87 for holes, against 0.92. Without silica, both were about twice as far off as predicting no change. Against internal photoemission, the conduction edges of insulators other than silica lay 0.5 eV too low on silicon, on average, and 0.5 eV too high on germanium. Barriers for holes were 0.7 eV too high on average, and Al₂O₃'s and HfO₂'s on silicon 0.9 to 2.3 eV too high. Nine of the alloy channels weren't compared, SiGe among them. The channel's gap, which the barrier for electrons subtracts, is unchecked, as are the density, the permittivity and the bonds.", "properties": {}}, "caveats": ["The potential feels no long-range field, and it sets where the ions near the interface end up, and so the interface's dipole. Melting eight pairs again in r²SCAN moved their mean barriers by up to 0.7 eV, and the standard errors leave that out.", "A stack has a gap if r²SCAN gives it over 0.3 eV at its one k-point. The others are averaged in, and the mean is unsound if they are the majority.", "By our own rule, a cell is partly crystallised if its cations' strongest Bragg peak is over half a perfect crystal's. Glassy ones have 0.15 to 0.4 of it, and some lie between.", "The hybrid's gaps of these glasses can miss those of real films by about 2 eV either way. Silica's is 9.9 eV against a measured 8.9 (Afanas'ev and Stesmans, 2000)."], "against_photoemission": "This very pair wasn't compared. In the check's ZrO₂ on Si, the insulator's conduction edge over the channel's valence edge is 0.57 eV below the median of 3 series of measurements (whose values span 1.0 eV), and the barrier for holes is 0.30 eV above the median of 3 series of measurements (whose values span 0.6 eV). This design may miss by another amount.", "this_stack": {"electron_barrier_ev": null, "hole_barrier_ev": null, "r2scan_gap_at_one_k_point_ev": 1.224}, "mean_of_all_stacks": {"electron_barrier_ev": null, "hole_barrier_ev": null, "percent_with_a_gap": 100.0}, "partly_crystallised": false, "strongest_bragg_peak_of_the_cations": 0.353, "mean_atom_of_the_channel_faces": {"bonds_to_insulator_anions": 2.062, "bonds_to_insulator_cations": 0.0, "bonds_along_the_face": 0.0, "share_with_under_four_bonds": 0.0}, "largest_force_left_ev_angstrom": 0.118, "quench_ps": 14.1, "structure_from_learned_potential": {"lattice_angstrom": [[10.99, 0.0, 0.0], [0.0, 10.99, 0.0], [0.0, 0.0, 30.029]], "sites_fractional": [["Si", 0.0277, 0.0123, 0.462], ["Si", 0.2342, 0.2238, 0.4647], ["Si", 0.97, 0.4761, 0.4583], ["Si", 0.297, 0.7675, 0.4654], ["Si", 0.4884, 0.9839, 0.4539], ["Si", 0.7591, 0.2708, 0.4621], ["Si", 0.5443, 0.5196, 0.4541], ["Si", 0.7393, 0.7363, 0.45], ["Ge", 0.1211, 0.3643, 0.4176], ["Si", 0.3718, 0.1255, 0.4137], ["Ge", 0.1352, 0.865, 0.4181], ["Si", 0.3834, 0.6226, 0.4157], ["Ge", 0.6279, 0.366, 0.4092], ["Si", 0.8784, 0.125, 0.4191], ["Ge", 0.6235, 0.8746, 0.4081], ["Si", 0.8832, 0.6241, 0.4101], ["Si", 0.9971, 0.2465, 0.3681], ["Ge", 0.2492, 0.9986, 0.3671], ["Si", 0.0056, 0.7519, 0.3673], ["Ge", 0.2493, 0.4977, 0.3701], ["Si", 0.4948, 0.2462, 0.3662], ["Ge", 0.7558, 0.0056, 0.3673], ["Si", 0.4968, 0.7459, 0.3652], ["Ge", 0.7536, 0.5008, 0.3644], ["Si", 0.1236, 0.1264, 0.3202], ["Si", 0.3764, 0.3736, 0.3202], ["Si", 0.1236, 0.6264, 0.3202], ["Si", 0.3764, 0.8736, 0.3202], ["Si", 0.6236, 0.1264, 0.3202], ["Si", 0.8764, 0.3736, 0.3202], ["Si", 0.6236, 0.6264, 0.3202], ["Si", 0.8764, 0.8736, 0.3202], ["Si", 0.9986, 0.0014, 0.2755], ["Si", 0.2514, 0.2486, 0.2755], ["Si", 0.9986, 0.5014, 0.2755], ["Si", 0.2514, 0.7486, 0.2755], ["Si", 0.4986, 0.0014, 0.2755], ["Si", 0.7514, 0.2486, 0.2755], ["Si", 0.4986, 0.5014, 0.2755], ["Si", 0.7514, 0.7486, 0.2755], ["Ge", 0.1236, 0.3736, 0.2297], ["Si", 0.3764, 0.1264, 0.2297], ["Ge", 0.1236, 0.8736, 0.2297], ["Si", 0.3764, 0.6264, 0.2297], ["Ge", 0.6236, 0.3736, 0.2297], ["Si", 0.8764, 0.1264, 0.2297], ["Ge", 0.6236, 0.8736, 0.2297], ["Si", 0.8764, 0.6264, 0.2297], ["Si", 0.9986, 0.2486, 0.183], ["Ge", 0.2514, 0.0014, 0.183], ["Si", 0.9986, 0.7486, 0.183], ["Ge", 0.2514, 0.5014, 0.183], ["Si", 0.4986, 0.2486, 0.183], ["Ge", 0.7514, 0.0014, 0.183], ["Si", 0.4986, 0.7486, 0.183], ["Ge", 0.7514, 0.5014, 0.183], ["Si", 0.1236, 0.1264, 0.1372], ["Si", 0.3764, 0.3736, 0.1372], ["Si", 0.1236, 0.6264, 0.1372], ["Si", 0.3764, 0.8736, 0.1372], ["Si", 0.6236, 0.1264, 0.1372], ["Si", 0.8764, 0.3736, 0.1372], ["Si", 0.6236, 0.6264, 0.1372], ["Si", 0.8764, 0.8736, 0.1372], ["Si", 0.9954, 0.9998, 0.0924], ["Si", 0.252, 0.2524, 0.0921], ["Si", 0.9904, 0.5076, 0.0924], ["Si", 0.2527, 0.7511, 0.0914], ["Si", 0.4958, 0.0041, 0.0891], ["Si", 0.7473, 0.2537, 0.0927], ["Si", 0.4952, 0.5038, 0.0886], ["Si", 0.7454, 0.7586, 0.0894], ["Ge", 0.1069, 0.3666, 0.0509], ["Si", 0.3819, 0.1457, 0.0418], ["Ge", 0.1224, 0.8741, 0.046], ["Si", 0.376, 0.6397, 0.0412], ["Ge", 0.6222, 0.3703, 0.0428], ["Si", 0.8698, 0.1278, 0.0492], ["Ge", 0.598, 0.8618, 0.04], ["Si", 0.8821, 0.6432, 0.0432], ["Si", 0.0042, 0.2295, 0.0011], ["Ge", 0.2248, 0.0329, 0.0035], ["Si", 0.0314, 0.7379, 0.9918], ["Ge", 0.2136, 0.5166, 0.0082], ["Si", 0.5218, 0.2419, 0.9873], ["Ge", 0.7204, 0.0217, 0.0037], ["Si", 0.5046, 0.6978, 0.974], ["Ge", 0.7421, 0.5207, 0.0013], ["O", 0.7906, 0.7913, 0.496], ["O", 0.5575, 0.7892, 0.9349], ["O", 0.4256, 0.4998, 0.5716], ["Zr", 0.2898, 0.1915, 0.8249], ["O", 0.7854, 0.0445, 0.6807], ["O", 0.2181, 0.9272, 0.5879], ["O", 0.3302, 0.0111, 0.8079], ["O", 0.7272, 0.2216, 0.6061], ["Zr", 0.5963, 0.3426, 0.8556], ["O", 0.2905, 0.3334, 0.6384], ["O", 0.4214, 0.6188, 0.937], ["O", 0.1187, 0.9687, 0.7324], ["Zr", 0.7792, 0.0983, 0.9002], ["O", 0.1131, 0.6199, 0.9735], ["Zr", 0.0246, 0.7567, 0.6416], ["O", 0.1374, 0.1107, 0.485], ["O", 0.2317, 0.1632, 0.5845], ["O", 0.2581, 0.4175, 0.9651], ["O", 0.9156, 0.6933, 0.7711], ["O", 0.4907, 0.1763, 0.8377], ["O", 0.3329, 0.3619, 0.8519], ["O", 0.9741, 0.512, 0.8722], ["O", 0.1194, 0.321, 0.7013], ["O", 0.8827, 0.4272, 0.7729], ["O", 0.1068, 0.2636, 0.8136], ["Zr", 0.9409, 0.0205, 0.7202], ["O", 0.2552, 0.1171, 0.6738], ["Zr", 0.8575, 0.0902, 0.619], ["O", 0.3993, 0.6645, 0.8301], ["O", 0.4783, 0.9637, 0.7481], ["O", 0.6593, 0.8214, 0.6793], ["Zr", 0.7711, 0.7312, 0.7294], ["O", 0.9364, 0.2061, 0.8895], ["O", 0.7562, 0.4402, 0.8527], ["O", 0.9866, 0.3761, 0.6247], ["O", 0.6303, 0.4622, 0.6232], ["O", 0.188, 0.4849, 0.5717], ["Zr", 0.8187, 0.4533, 0.6455], ["Zr", 0.6155, 0.9896, 0.705], ["O", 0.5131, 0.2707, 0.5804], ["Zr", 0.6405, 0.404, 0.5562], ["O", 0.8595, 0.3793, 0.4679], ["O", 0.0109, 0.5202, 0.5069], ["Zr", 0.6015, 0.6757, 0.6415], ["O", 0.182, 0.8361, 0.8767], ["O", 0.2779, 0.8157, 0.7568], ["O", 0.7416, 0.3234, 0.6911], ["Zr", 0.6105, 0.1054, 0.5534], ["O", 0.0204, 0.8038, 0.9421], ["Zr", 0.8416, 0.5786, 0.8235], ["O", 0.0921, 0.1217, 0.9775], ["O", 0.7112, 0.7105, 0.8499], ["Zr", 0.3662, 0.4508, 0.9161], ["O", 0.4287, 0.709, 0.6215], ["Zr", 0.0785, 0.7879, 0.7576], ["O", 0.9787, 0.7055, 0.5718], ["O", 0.5531, 0.4591, 0.5032], ["Zr", 0.9801, 0.1284, 0.8288], ["Zr", 0.0007, 0.5212, 0.5729], ["O", 0.6908, 0.9862, 0.8543], ["O", 0.8086, 0.0022, 0.9541], ["Zr", 0.5855, 0.2786, 0.6523], ["O", 0.6541, 0.112, 0.7561], ["Zr", 0.2978, 0.0171, 0.7305], ["O", 0.1934, 0.7054, 0.6231], ["Zr", 0.2782, 0.528, 0.817], ["O", 0.2249, 0.5542, 0.8834], ["Zr", 0.7566, 0.2632, 0.7648], ["O", 0.9375, 0.3166, 0.9663], ["O", 0.2952, 0.2892, 0.5072], ["Zr", 0.3079, 0.8254, 0.8244], ["Zr", 0.5437, 0.6992, 0.8766], ["O", 0.2762, 0.7104, 0.5147], ["Zr", 0.8684, 0.3833, 0.9075], ["O", 0.7233, 0.5848, 0.6861], ["O", 0.7876, 0.5041, 0.9455], ["O", 0.0024, 0.1126, 0.6665], ["O", 0.705, 0.2669, 0.9036], ["O", 0.6164, 0.1309, 0.975], ["Zr", 0.1017, 0.0324, 0.5581], ["O", 0.6177, 0.3647, 0.7865], ["O", 0.9609, 0.9212, 0.6047], ["Zr", 0.1193, 0.2407, 0.6393], ["O", 0.7191, 0.8756, 0.7676], ["O", 0.5262, 0.1082, 0.6648], ["Zr", 0.3046, 0.6368, 0.5751], ["O", 0.3025, 0.2051, 0.7586], ["O", 0.2526, 0.9711, 0.9497], ["O", 0.7555, 0.9978, 0.57], ["O", 0.7019, 0.2555, 0.5134], ["O", 0.5284, 0.5003, 0.8749], ["Zr", 0.5424, 0.017, 0.8104], ["Zr", 0.0421, 0.3519, 0.7602], ["O", 0.9376, 0.5981, 0.6441], ["O", 0.4747, 0.3089, 0.9417], ["O", 0.1754, 0.4711, 0.7649], ["O", 0.9252, 0.8343, 0.7005], ["O", 0.1536, 0.0859, 0.8622], ["Zr", 0.5627, 0.5102, 0.7404], ["O", 0.7134, 0.732, 0.5925], ["Zr", 0.821, 0.8671, 0.8301], ["O", 0.4932, 0.6536, 0.7042], ["Zr", 0.3013, 0.3856, 0.7108], ["O", 0.3893, 0.8837, 0.4728], ["O", 0.6374, 0.6333, 0.4608], ["O", 0.9248, 0.9833, 0.8729], ["Zr", 0.1056, 0.9742, 0.9124], ["O", 0.4013, 0.481, 0.7669], ["O", 0.3525, 0.9049, 0.675], ["O", 0.6132, 0.6154, 0.9927], ["O", 0.9371, 0.7345, 0.8539], ["Zr", 0.8366, 0.8249, 0.5579], ["O", 0.2846, 0.5396, 0.6832], ["O", 0.1566, 0.6859, 0.8133], ["Zr", 0.3178, 0.7148, 0.6838], ["O", 0.8152, 0.4671, 0.5732], ["O", 0.4814, 0.0148, 0.5813], ["Zr", 0.0804, 0.6698, 0.8887], ["O", 0.998, 0.1625, 0.5837], ["O", 0.7983, 0.1877, 0.8233], ["Zr", 0.3401, 0.0233, 0.6225], ["O", 0.6941, 0.6055, 0.7727], ["O", 0.4846, 0.8644, 0.8455], ["O", 0.9396, 0.1837, 0.7554], ["O", 0.4917, 0.373, 0.6975], ["O", 0.9862, 0.9558, 0.5107], ["O", 0.5657, 0.0499, 0.4927], ["O", 0.1273, 0.7207, 0.7004], ["Zr", 0.3262, 0.3466, 0.5717], ["O", 0.9542, 0.9512, 0.7891]]}, "structure_after_r2scan": {"lattice_angstrom": [[10.99, 0.0, 0.0], [0.0, 10.99, 0.0], [0.0, 0.0, 30.029]], "sites_fractional": [["Si", 0.0268, 0.0111, 0.4623], ["Si", 0.2342, 0.2217, 0.4642], ["Si", 0.9691, 0.474, 0.4581], ["Si", 0.2954, 0.7671, 0.4637], ["Si", 0.4864, 0.9814, 0.454], ["Si", 0.7605, 0.2701, 0.4621], ["Si", 0.5451, 0.5207, 0.4543], ["Si", 0.7395, 0.7339, 0.4503], ["Ge", 0.1212, 0.3638, 0.4179], ["Si", 0.3732, 0.125, 0.4141], ["Ge", 0.1328, 0.864, 0.4185], ["Si", 0.3847, 0.6227, 0.4157], ["Ge", 0.6272, 0.3652, 0.4099], ["Si", 0.8787, 0.1238, 0.4197], ["Ge", 0.6244, 0.8737, 0.409], ["Si", 0.8829, 0.623, 0.4107], ["Si", 0.9971, 0.2461, 0.368], ["Ge", 0.2491, 0.9984, 0.3671], ["Si", 0.0043, 0.7505, 0.3669], ["Ge", 0.2501, 0.498, 0.3697], ["Si", 0.4949, 0.2462, 0.3659], ["Ge", 0.7556, 0.0052, 0.3671], ["Si", 0.4981, 0.7461, 0.365], ["Ge", 0.7533, 0.5001, 0.3646], ["Si", 0.1236, 0.1264, 0.3202], ["Si", 0.3764, 0.3736, 0.3202], ["Si", 0.1236, 0.6264, 0.3202], ["Si", 0.3764, 0.8736, 0.3202], ["Si", 0.6236, 0.1264, 0.3202], ["Si", 0.8764, 0.3736, 0.3202], ["Si", 0.6236, 0.6264, 0.3202], ["Si", 0.8764, 0.8736, 0.3202], ["Si", 0.9986, 0.0014, 0.2755], ["Si", 0.2514, 0.2486, 0.2755], ["Si", 0.9986, 0.5014, 0.2755], ["Si", 0.2514, 0.7486, 0.2755], ["Si", 0.4986, 0.0014, 0.2755], ["Si", 0.7514, 0.2486, 0.2755], ["Si", 0.4986, 0.5014, 0.2755], ["Si", 0.7514, 0.7486, 0.2755], ["Ge", 0.1236, 0.3736, 0.2297], ["Si", 0.3764, 0.1264, 0.2297], ["Ge", 0.1236, 0.8736, 0.2297], ["Si", 0.3764, 0.6264, 0.2297], ["Ge", 0.6236, 0.3736, 0.2297], ["Si", 0.8764, 0.1264, 0.2297], ["Ge", 0.6236, 0.8736, 0.2297], ["Si", 0.8764, 0.6264, 0.2297], ["Si", 0.9986, 0.2486, 0.183], ["Ge", 0.2514, 0.0014, 0.183], ["Si", 0.9986, 0.7486, 0.183], ["Ge", 0.2514, 0.5014, 0.183], ["Si", 0.4986, 0.2486, 0.183], ["Ge", 0.7514, 0.0014, 0.183], ["Si", 0.4986, 0.7486, 0.183], ["Ge", 0.7514, 0.5014, 0.183], ["Si", 0.1236, 0.1264, 0.1372], ["Si", 0.3764, 0.3736, 0.1372], ["Si", 0.1236, 0.6264, 0.1372], ["Si", 0.3764, 0.8736, 0.1372], ["Si", 0.6236, 0.1264, 0.1372], ["Si", 0.8764, 0.3736, 0.1372], ["Si", 0.6236, 0.6264, 0.1372], ["Si", 0.8764, 0.8736, 0.1372], ["Si", 0.9954, 0.9993, 0.0929], ["Si", 0.2523, 0.2518, 0.0928], ["Si", 0.9916, 0.5064, 0.0931], ["Si", 0.2531, 0.7504, 0.0912], ["Si", 0.4969, 0.0026, 0.0894], ["Si", 0.7478, 0.253, 0.0936], ["Si", 0.4966, 0.5027, 0.089], ["Si", 0.7455, 0.7582, 0.0897], ["Ge", 0.1072, 0.3645, 0.0518], ["Si", 0.3817, 0.143, 0.0426], ["Ge", 0.1212, 0.8737, 0.0461], ["Si", 0.3752, 0.6344, 0.0412], ["Ge", 0.6247, 0.3696, 0.0433], ["Si", 0.8699, 0.1276, 0.0502], ["Ge", 0.5988, 0.8606, 0.0395], ["Si", 0.8827, 0.6417, 0.0442], ["Si", 0.0037, 0.2288, 0.0028], ["Ge", 0.2251, 0.0315, 0.0048], ["Si", 0.0306, 0.7346, 0.9934], ["Ge", 0.2138, 0.5127, 0.0094], ["Si", 0.5232, 0.2382, 0.9904], ["Ge", 0.7226, 0.0204, 0.0061], ["Si", 0.5058, 0.6957, 0.9778], ["Ge", 0.7456, 0.5189, 0.0028], ["O", 0.7936, 0.7906, 0.496], ["O", 0.5522, 0.7879, 0.937], ["O", 0.4258, 0.4945, 0.5723], ["Zr", 0.283, 0.1908, 0.8273], ["O", 0.7852, 0.0399, 0.6824], ["O", 0.2135, 0.924, 0.5915], ["O", 0.3313, 0.0121, 0.8115], ["O", 0.7273, 0.2128, 0.6075], ["Zr", 0.6026, 0.3405, 0.8552], ["O", 0.2919, 0.3291, 0.6396], ["O", 0.4309, 0.6086, 0.9392], ["O", 0.119, 0.9694, 0.734], ["Zr", 0.7758, 0.0962, 0.9029], ["O", 0.1143, 0.6179, 0.9765], ["Zr", 0.0275, 0.753, 0.6413], ["O", 0.1378, 0.1085, 0.485], ["O", 0.234, 0.1593, 0.586], ["O", 0.2517, 0.4144, 0.965], ["O", 0.9247, 0.6777, 0.7678], ["O", 0.4897, 0.1799, 0.8396], ["O", 0.3217, 0.3596, 0.8542], ["O", 0.975, 0.5114, 0.8724], ["O", 0.121, 0.3159, 0.7023], ["O", 0.8819, 0.4216, 0.7734], ["O", 0.1012, 0.2581, 0.815], ["Zr", 0.9412, 0.0162, 0.7217], ["O", 0.2569, 0.1126, 0.6754], ["Zr", 0.8578, 0.0816, 0.6204], ["O", 0.3993, 0.6652, 0.8327], ["O", 0.4786, 0.961, 0.7511], ["O", 0.6604, 0.8152, 0.6797], ["Zr", 0.7795, 0.7243, 0.7277], ["O", 0.9334, 0.2005, 0.8917], ["O", 0.7589, 0.4406, 0.8535], ["O", 0.9891, 0.3728, 0.6255], ["O", 0.6325, 0.4578, 0.6229], ["O", 0.1898, 0.4784, 0.5712], ["Zr", 0.8202, 0.4483, 0.6456], ["Zr", 0.6167, 0.9813, 0.7079], ["O", 0.516, 0.2689, 0.5807], ["Zr", 0.6414, 0.4016, 0.5553], ["O", 0.8576, 0.3804, 0.4705], ["O", 0.0127, 0.5177, 0.507], ["Zr", 0.6033, 0.6701, 0.6408], ["O", 0.1774, 0.8364, 0.878], ["O", 0.2748, 0.8211, 0.7612], ["O", 0.7416, 0.3192, 0.691], ["Zr", 0.612, 0.1008, 0.5537], ["O", 0.0172, 0.7974, 0.9429], ["Zr", 0.8422, 0.5767, 0.8226], ["O", 0.0919, 0.1208, 0.9797], ["O", 0.7097, 0.7088, 0.8508], ["Zr", 0.3661, 0.4453, 0.9182], ["O", 0.4298, 0.7046, 0.6195], ["Zr", 0.0814, 0.7856, 0.7581], ["O", 0.9798, 0.6999, 0.5725], ["O", 0.5506, 0.4574, 0.5035], ["Zr", 0.9754, 0.1252, 0.8304], ["Zr", 0.0022, 0.5161, 0.5724], ["O", 0.6881, 0.9865, 0.8556], ["O", 0.8085, 0.998, 0.9557], ["Zr", 0.5849, 0.2733, 0.6524], ["O", 0.656, 0.1042, 0.7594], ["Zr", 0.2979, 0.0141, 0.7332], ["O", 0.1952, 0.693, 0.6219], ["Zr", 0.2812, 0.5262, 0.8189], ["O", 0.2274, 0.5581, 0.8852], ["Zr", 0.7569, 0.2576, 0.7641], ["O", 0.939, 0.3154, 0.9672], ["O", 0.2935, 0.2839, 0.508], ["Zr", 0.307, 0.8257, 0.8278], ["Zr", 0.5427, 0.6953, 0.8795], ["O", 0.2737, 0.7072, 0.513], ["Zr", 0.87, 0.3818, 0.9085], ["O", 0.7224, 0.5786, 0.6862], ["O", 0.7903, 0.5017, 0.9466], ["O", 0.0023, 0.1089, 0.6679], ["O", 0.7051, 0.2674, 0.9057], ["O", 0.6184, 0.129, 0.9766], ["Zr", 0.1065, 0.0319, 0.5578], ["O", 0.6213, 0.3632, 0.7856], ["O", 0.958, 0.9138, 0.6064], ["Zr", 0.1198, 0.2365, 0.6408], ["O", 0.7277, 0.8681, 0.7664], ["O", 0.5285, 0.1056, 0.6691], ["Zr", 0.3057, 0.6313, 0.5724], ["O", 0.2996, 0.2024, 0.7608], ["O", 0.2494, 0.9708, 0.9504], ["O", 0.7553, 0.9919, 0.5707], ["O", 0.7018, 0.2519, 0.5135], ["O", 0.5258, 0.4936, 0.8737], ["Zr", 0.5373, 0.0186, 0.8136], ["Zr", 0.0418, 0.3477, 0.7609], ["O", 0.9378, 0.5959, 0.6461], ["O", 0.4731, 0.3075, 0.9459], ["O", 0.1785, 0.4606, 0.7681], ["O", 0.9299, 0.8311, 0.701], ["O", 0.1487, 0.0834, 0.8643], ["Zr", 0.5642, 0.5079, 0.7404], ["O", 0.7156, 0.7268, 0.5925], ["Zr", 0.8166, 0.8651, 0.8313], ["O", 0.4926, 0.6473, 0.7021], ["Zr", 0.3028, 0.38, 0.7126], ["O", 0.3861, 0.8835, 0.4737], ["O", 0.6378, 0.6333, 0.4644], ["O", 0.9192, 0.9799, 0.8741], ["Zr", 0.1004, 0.972, 0.9148], ["O", 0.4052, 0.4798, 0.7687], ["O", 0.3552, 0.9, 0.6775], ["O", 0.6189, 0.6153, 0.9943], ["O", 0.9365, 0.733, 0.8513], ["Zr", 0.8386, 0.8209, 0.5578], ["O", 0.2805, 0.5358, 0.6876], ["O", 0.1584, 0.682, 0.8146], ["Zr", 0.3203, 0.7083, 0.6796], ["O", 0.8178, 0.4614, 0.5739], ["O", 0.4839, 0.0158, 0.5849], ["Zr", 0.0795, 0.667, 0.8882], ["O", 0.9993, 0.1548, 0.5852], ["O", 0.7963, 0.1919, 0.8247], ["Zr", 0.3401, 0.0178, 0.625], ["O", 0.6965, 0.6055, 0.7723], ["O", 0.4836, 0.8641, 0.8485], ["O", 0.9379, 0.1794, 0.7566], ["O", 0.493, 0.3696, 0.6981], ["O", 0.9886, 0.9549, 0.5116], ["O", 0.5613, 0.0444, 0.4944], ["O", 0.1348, 0.7285, 0.6995], ["Zr", 0.327, 0.3408, 0.5722], ["O", 0.9538, 0.9479, 0.7905]]}, "definitions": "The barrier for holes is the channel's valence edge less the insulator's, and that for electrons is the insulator's conduction edge less the channel's. By our own rule, the glass's valence edge passes over one filled level for every 20 anions, which in oxides usually puts it 0.2 to 0.7 eV under the highest, and with nitrogen can put it further. Its conduction edge passes over up to as many empty levels that are spread over fewer than ten atoms.", "notes_on_the_results": {"why_null": "On silicon, melts by this potential put the conduction edges of Al₂O₃, AlN and ZrO₂ 0.9 to 1.7 eV below those from internal photoemission. Si₃Ge wasn't compared, but its faces are mostly silicon, so its barriers are left null too where the cations are mostly Al or mostly Zr."}, "run_times": ["r²SCAN and HSE06 on the channel's crystal in our DFT code (8 atoms): 120 s on 16 vCPUs (Intel Xeon).", "melt, quench and vibrations of the glass with PET-MAD, 6 runs (99 atoms): 888 to 1,535 s each on 4 vCPUs (AMD EPYC, Intel Xeon).", "r²SCAN relaxation of the glass in our DFT code, 6 runs (99 atoms): 70 to 394 s each on 16 vCPUs (AMD EPYC, Intel Xeon).", "levels of the glass in our DFT code, once with HSE06 and twice with dielectric-dependent PBE0, 6 runs (99 atoms): 195 to 486 s each on 16 vCPUs (AMD EPYC, Intel Xeon).", "melt and quench of the insulator on the channel with PET-MAD, 10 runs (218 atoms): 544 to 1,538 s each on 16 vCPUs (AMD EPYC, Intel Xeon).", "r²SCAN relaxation of the stack in our DFT code, 10 runs (218 atoms): 156 to 1,355 s each on 16 vCPUs (AMD EPYC, Intel Xeon)."]}